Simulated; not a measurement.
{"formula": "Na2Y(CO3)2(OH)", "space_group": "C2/c", "property": "refractive index and optical absorption", "method": {"name": "r²SCAN+rVV10 by independent particles, moved to HSE06's gap, without excitons, local fields, phonons or spin–orbit coupling", "program": "dft", "known_error": "In our tests on 54 crystals with direct gaps over 1.2 eV, it missed the refractive index measured below the gap by 3% on average, while Abbe numbers were about a quarter too high, and absorption near the edge was often only half the measured."}, "notes": ["The onsets share the error of HSE06's gap. In our tests on 19 crystals other than halides to which it gave over 6 eV, HSE06 missed the measured gap, mostly an edge of absorption, by 0.65 eV on average, and was usually too narrow.", "The remaining notes are on the crystal's structure and ground state.", "The gap in r²SCAN+rVV10 is typically 20 to 30% too narrow, by our tests."], "values": {"refractive_index_at_long_wavelengths": 1.6, "electronic_permittivity": 2.57, "refractive_index_at_589_nm": 1.62, "refractive_index_at_589_nm_by_polarisation": {"at 28° from c": 1.58, "along b": 1.62, "at 34° from a": 1.65}, "birefringence_at_long_wavelengths": 0.069, "birefringence_at_589_nm": 0.072, "abbe_number": 64, "onset_of_direct_absorption_at_1_per_μm_eV": 6.84, "onset_above_band_gap_eV": 0.12, "onset_of_direct_absorption_at_10_per_μm_eV": 8.12, "direct_absorption_at_589_nm_per_μm": 0, "efficiency_of_an_ideal_solar_cell_0.5_μm_thick_by_direct_absorption_percent": 0.0}, "structure": {"cell": {"a": 17.3, "b": 6.081, "c": 11.176, "beta": 95.74}, "sites": [["Na", "8f", 0.11, 0.1043, 0.381], ["Na", "8f", 0.2345, 0.0907, 0.1422], ["Y", "8f", 0.0619, 0.3407, 0.6311], ["H", "8f", 0.1014, 0.3347, 0.8817], ["C", "8f", 0.0659, 0.2042, 0.1163], ["C", "8f", 0.2104, 0.4269, 0.5781], ["O", "8f", 0.0057, 0.313, 0.0689], ["O", "8f", 0.0625, 0.2605, 0.8274], ["O", "8f", 0.0819, 0.0135, 0.0798], ["O", "8f", 0.1092, 0.3005, 0.2002], ["O", "8f", 0.152, 0.4339, 0.4937], ["O", "8f", 0.2004, 0.3075, 0.6716], ["O", "8f", 0.2285, 0.0361, 0.9311]], "relaxed_in": "r²SCAN+rVV10", "starting_structure": "a calculated one from the Materials Project"}, "ground_state": {"method": "r²SCAN+rVV10", "program": "dft", "energy_above_hull_meV_per_atom": 6, "magnetic_order": "none"}, "notes_on_the_results": {"notes": ["Every transition is moved up by 1.36 eV, which makes the least direct gap 6.79 eV, as in HSE06. The band gap in HSE06 is 6.73 eV, and without phonons nothing is absorbed between the two.", "The transition across r²SCAN+rVV10's least direct gap, at Γ, is weak: its Kane energy 2|p|²/m is 0.07 eV, as a mean over polarisations. That is summed over the 2 transitions within about 0.03 eV of the lowest. The first transition at that point whose mean Kane energy is 1 eV or more lies 1.61 eV higher.", "Some polarisation reaches 1 per μm at 6.83 eV, and at 7.39 eV all of them do, a spread of 0.56 eV. The first polarisation lies at 10° from a and the last along b, 90° apart. In between, the strongest absorption falls back to 1.7 per μm, at 7.16 eV.", "Up to 14 eV, the mean ε₂, smoothed by 0.1 eV, has a peak of 5.3 at 9.4 eV."]}, "run_times": {"this_property": ["HSE06 single point with band energies (52 atoms, 12 k-points, bands at 5 k-points): 46 s on 16 vCPUs (AMD EPYC).", "r²SCAN+rVV10 single point with independent-particle optics (52 atoms, 30 k-points, 315 bands, k·p interpolation between the k-points): 63 s on 16 vCPUs (AMD EPYC).", "r²SCAN+rVV10 single point with independent-particle optics (52 atoms, 30 k-points, 1 k-point for the optics, 109 empty bands): 36 s on 16 vCPUs (AMD EPYC).", "Together these used 39 vCPU-minutes."]}}